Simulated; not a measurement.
{"formula": "SrAlSi", "space_group": "P-6m2", "property": "optical response and colour of a metal", "method": {"name": "r²SCAN", "program": "dft", "known_error": "In our tests on 21 metals, its reflectance near 633 nm missed the measured one by 4 percentage points in the median, but by 19 to 28 in copper, TiN and AuAl₂, and in an earlier test by 38 in VN."}, "notes": ["The spectrum is that of independent particles, without local fields or spin–orbit coupling. The free electrons' damping isn't calculated, but taken as 0.1 eV. The transitions between bands are smeared by 0.1 eV, and their lifetimes, which would smooth peaks and dips, are left out.", "A reflectance is a flat surface's at normal incidence, and the colour is that of its mirror reflection in daylight. They and ε are means over polarisations. The film is free-standing and has that mean ε, and the sunlight is AM1.5G. The sphere is far smaller than the wavelength, and a value for a range is a mean over photon energy. The dip is the lowest clear local minimum from 390 to 750 nm, and its place is only rough.", "The lowest plasmon is taken as the first energy at which ε₁ rises through zero with an ε₂ under 2, or under 5 if that zero is sharp. The strongest peak of energy loss can lie far higher. Over 8 eV ε₁ often grazes zero, so the plasmon can be many eV wide, and another zero could have counted. Its energy hasn't been tested against measurement.", "The remaining notes are on the crystal's structure and ground state.", "A crystal with this formula and space group has been made, but this one began from another, predicted structure, and needn't have the same arrangement of atoms."], "values": {"unscreened_plasma_energy_of_free_electrons_eV": 3.73, "least_unscreened_plasma_energy_over_polarisations_eV": 2.78, "polarisation_of_plasmon_and_onset": "across c", "lowest_plasmon_eV": 12.65, "interband_onset_eV": null, "reflectance_percent": {"450 nm": 41, "550 nm": 38, "633 nm": 29, "650 nm": 27}, "permittivity_at_633_nm": {"ε1": 8.8, "ε2": 5.0}, "dip_in_reflectance": {"wavelength_nm": 690, "reflectance_percent": 25}, "interband_ε2": {"0.5 eV": 2.9, "0.75 eV": 3.2, "1 eV": 18, "1.25 eV": 8.3, "1.5 eV": 5.2, "2 eV": 5.4, "3 eV": 12, "5 eV": 6.4}, "colour_CIELAB": {"L*": 67, "a*": -6, "b*": -4, "C*": 7}, "sunlight_absorbed_by_an_opaque_piece_percent": 59, "daylight_through_a_10_nm_film_percent": 41, "width_of_hyperbolic_range_eV": 0.09, "absorption_of_a_small_sphere_in_water_um2_per_um3": {"400 to 700 nm": 12, "700 to 1350 nm": 12}, "mean_interband_ε2_from_800_to_2500_nm": 8.1}, "structure": {"cell": {"a": 4.253, "c": 23.871}, "sites": [["Sr", "1a", 0, 0, 0], ["Sr", "2g", 0, 0, 0.2001], ["Sr", "2g", 0, 0, 0.4002], ["Al", "1d", "1/3", "2/3", 0.5], ["Al", "2h", "1/3", "2/3", 0.3028], ["Al", "2i", "2/3", "1/3", 0.0973], ["Si", "1f", "2/3", "1/3", 0.5], ["Si", "2h", "1/3", "2/3", 0.1027], ["Si", "2i", "2/3", "1/3", 0.2975]], "relaxed_in": "r²SCAN", "starting_structure": "a guess, made by putting other elements into another crystal's structure, and relaxing or resizing it with learned potentials"}, "ground_state": {"method": "r²SCAN", "program": "dft", "energy_above_hull_meV_per_atom": 0, "magnetic_order": "none"}, "notes_on_the_results": {"notes": ["The free electrons' plasma energy is 3.73 eV (4.1 across c and 2.8 along c). The plasmon is given for light polarised across c, where the crystal conducts best. That polarisation's ε₁ first rises through zero at 1.31 eV, but with an ε₂ of 5.8 that is too damped to count as a plasmon. The lowest zero that is sharp, or has little loss, is the plasmon at 12.65 eV. By axis, the lowest plasmons are: none under 8 eV (a zero at 1.31 eV is too damped) across c and 0.67 eV along c.", "Up to 8 eV, the mean ε₂ of the transitions between bands has local peaks of 18 at 1.0 eV, 15 at 2.7 eV and 17 at 3.5 eV. For light polarised across c, the ε₂ of the transitions between bands is already over 1 at 0.3 eV, the lowest energy that is looked at, so no onset is given. A clear window, in which it stays under 1 just above the plasmon, is looked for only where the plasmon lies under 5 eV.", "At 633 nm, depending on the polarisation, it reflects 30% across c and 26% along c, a contrast of 4 points.", "Between 0.5 and 5 eV, a small sphere of it in water absorbs with its most prominent peak at 1.30 eV, where its cross-section for each volume is 16 μm² per μm³ and ε is −0.20 + 6.0i for the polarisation that absorbs most. By 5 eV that cross-section has risen further, to 77. The sphere's plasmon needs ε₁ near −3.5 and a small ε₂.", "From 0.71 eV to 0.80 eV the crystal is hyperbolic: ε₁ is negative for one polarisation and positive for another, and in both larger in size than ε₂. The loss matters least at 0.76 eV, where ε is −12 + 6.3i across c and 12 + 7.2i along c. Its lower end is set by the positive ε₁, and just beyond it ε is 4.2 + 4.9i along c. Its upper end is set by the negative ε₁, and just beyond it ε is −6.9 + 7.2i across c."]}, "run_times": {"this_property": ["r²SCAN single point with independent-particle optics (15 atoms, 200 k-points, 174 bands, k·p interpolation between the k-points): 5.1 min on 4 vCPUs (Intel Xeon)."]}}